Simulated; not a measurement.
{"formula": "Sr3Cu2P4", "space_group": "C2/m", "property": "band gap", "method": {"name": "HSE06, without phonons or spin–orbit coupling", "program": "dft", "known_error": "In our tests HSE06 closed several narrow gaps, of up to 0.3 eV, and an optical one of 0.75 eV. A zero can also be false where the real crystal has a lower symmetry."}, "values": {"band_gap_eV": 0.0}, "structure": {"cell": {"a": 11.372, "b": 4.066, "c": 8.559, "beta": 100.96}, "sites": [["Sr", "2a", 0, 0, 0], ["Sr", "4i", 0.3605, 0, 0.344], ["Cu", "4i", 0.3662, 0, 0.7344], ["P", "4i", 0.0874, 0, 0.3562], ["P", "4i", 0.2783, 0, 0.9511]], "relaxed_in": "r²SCAN", "starting_structure": "a calculated one from the Alexandria database"}, "ground_state": {"method": "r²SCAN", "program": "dft", "energy_above_hull_meV_per_atom": 44, "band_gap_eV": 0.0, "magnetic_order": "none"}, "notes_on_the_results": {"notes": ["The valence and conduction bands overlap, by at least 0.25 eV."]}, "run_times": {"this_property": ["HSE06 single point with band energies (9 atoms, 108 k-points, bands at 12 k-points): 23 s on 16 vCPUs (AMD EPYC)."]}}